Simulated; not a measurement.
{"formula": "Sc14MgHf", "space_group": "P4/mmm", "property": "magnetic ground state among collinear orders", "method": {"name": "r²SCAN", "program": "dft", "known_error": "On metals with no moment on V to Ni or in an f shell in our tests, it told rightly whether a magnet has a net moment or is an antiferromagnet in 4 of 7, gave moments to 7 of 18 that have no magnetic order, and made weak magnets' moments several times too large. Its competing phases and elements may have used any of our builds. Put on one zero, their energies agreed within 0.13 meV per atom in nine of ten, but about one magnetic run in fifty ended in another state."}, "notes": ["The moments are spins alone, and a site's is that within a sphere whose radius is about 0.4 of its atom's shortest bond.", "A label such as Sc1 counts that element's sites, in the structure's order.", "The values with spin–orbit coupling rest on a further run, with no atom moved and the spins started along c. All the others leave it out.", "r²SCAN can give a metal moments that are too large, or that the real one lacks, and can choose the wrong order."], "caution": "Some of these results are doubtful; see the notes after them.", "structure": {"cell": {"a": 6.6, "c": 9.144}, "sites": [["Sc", "1a", 0, 0, 0], ["Sc", "1c", 0.5, 0.5, 0], ["Sc", "2e", 0, 0.5, 0.5], ["Sc", "2f", 0, 0.5, 0], ["Sc", "8r", 0.256, 0.256, 0.2527], ["Mg", "1b", 0, 0, 0.5], ["Hf", "1d", 0.5, 0.5, 0.5]], "relaxed_in": "r²SCAN", "starting_structure": "a calculated one from the Alexandria database"}, "values": {"magnetic_order": "antiferromagnetic", "kind_of_order_is_decided_in_this_method": true, "net_moment_μB_per_formula_unit": 0.0, "site_moments_μB": {"Sc1": [0.56, -0.56], "Sc2": [0.68, -0.68], "Sc4": [0.58, -0.58], "Sc5": [0.44, -0.44]}, "with_spin_orbit": {"sizes_of_spin_moments_μB": {"Sc": {"from": 0.0, "to": 0.68}}}, "without_it_on_the_same_k_points": {"sizes_of_spin_moments_μB": {"Sc": {"from": 0.0, "to": 0.68}}}, "list_of_orders": [{"order": "the ground state's order (spins opposed in none of the Sc2–Sc5 pairs at 3.23 Å, all of the Sc5–Sc5 pairs at 4.47 Å, none at 4.56 Å and none at 4.59 Å)", "energy_meV_per_magnetic_atom": -4.3}, {"order": "spins opposed in all of the Sc5–Sc5 pairs at 4.47 Å, none at 4.56 Å and all at 4.59 Å (0.4 μB on only 2/3 of the Sc)", "energy_meV_per_magnetic_atom": -1.7}, {"order": "parallel spins (0.3 to 0.7 μB on Sc)", "energy_meV_per_magnetic_atom": 0}]}, "ground_state": {"method": "r²SCAN", "program": "dft", "energy_above_hull_meV_per_atom": 82}, "notes_on_the_results": {"notes": ["By their coarse meshes of k-points, the list's energies can be several meV off.", "Spins are parallel out to 3.38 Å, and opposed in all of the Sc5–Sc5 pairs at 4.52 Å and in none at 4.55 Å. The spins form (001) layers 2.3 to 4.5 Å apart, three up and three down.", "This is the lowest state found from 57 collinear starts. The list's distances and energies, per magnetic atom, are from rougher runs with fewer k-points, on the structure relaxed from parallel spins. With the two compared states relaxed and with the full k-points, this state lies 4.9 meV per magnetic atom below parallel spins. The list leaves out further states, from +6.4 up. The atoms that count as magnetic here are 6/7 of the Sc."]}}